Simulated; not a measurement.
{"property": "formation energy and charge levels of a defect in a 2D semiconductor or insulator", "host": "monolayer arsenene (buckled honeycomb)", "formula": "As", "defect": "P on a site of As", "symbol": "P_As", "series": ["Atoms on a site of As, in monolayer arsenene, with what is put in changing", "Monolayers with P on the site of an atom, with the host changing"], "method": "Plane-wave PAW DFT in our DFT code, on a free-standing monolayer that repeats only in its plane, with no symmetry and no vibrations. r²SCAN+rVV10 made 67 rough relaxations in a cell of 32 sites at one k-point, from different sites, remade bonds, random moves and net spins, and from the lowest neutral shapes among 120 relaxations in the learned potential PET-MAD and in another. r²SCAN+rVV10 relaxed the lowest few at each charge in the main cell of 72 sites at Γ, and HSE06, which has no dispersion here, relaxed the lowest few of those, and each charge's shape at the next. r²SCAN+rVV10 also tried HSE06's lowest. rev-vdW-DF2 relaxed only r²SCAN+rVV10's lowest, or failing that HSE06's. Each of these three functionals has its own lattice, which is held. Forces were brought under 0.025 eV/Å. The charges from −2 to +2 were tried. The screened hybrid is a single point on HSE06's structure. It is r²SCAN with a share of exact exchange that follows the sheet's calculated screening, from 8% at short range to 100% at long range. Spin–orbit coupling is only in the values that name it, which are single points with any moment along the normal. Each listed charge's lowest state in the main cell was tested by our DFT code's search for lower electronic states. A charged cell is corrected to a lone defect by our own form of the dielectric-slab correction (after Komsa and others, Phys. Rev. X 4, 031044), with r²SCAN+rVV10's static polarisabilities and the far atoms' potentials.", "lab_check_and_known_error": "This kind missed its lab check for levels, sites and ionisation energies, and passed it for the type of doping. The levels were measured by tunnelling in Mo and W dichalcogenides on substrates, while these sheets are free, and are themselves uncertain by 0.1 to 0.35 eV. With spin–orbit shifts added, HSE06's one-electron levels missed 21 measured depths by 0.30 eV on average (14% of the gap, against a mark of 10%), mostly by being shallower, and ordered 87% of clearly different pairs rightly. Its charge transition levels missed 12 by 0.29 eV (15%), the screened hybrid's by 0.27 (14%), and both ordered only 55% rightly. HSE06 had the measured type of doping in 24 of 26 cases, and the site, shape or spin in 10 of 14, some of them measured on thicker crystals, and two hosts' ionisation energies missed by 3% on average. Before doubtful measurements were set aside those were 25 of 29, 10 of 15 and, for three hosts, 6%. No formation energy was checked against a measurement. In r²SCAN+rVV10, and mostly in Mo and W dichalcogenides, a cell about twice as large moved formation energies and levels by 0.02 eV on average (under 1% of the mean energy or gap), though a shallow carrier's can move by 0.2. In that functional VASP repeated 49 formation energies to 0.02 eV on average (0.7% of their mean size), and 99 levels to under 0.01 eV (0.3% of the gap). In 59 cases from across this kind, a search with three times the starts found an HSE06 state that was over 0.1 eV lower (4% of a typical gap) at 10 of 195 charges, by up to 0.85 eV, though at none in a Mo or W dichalcogenide.", "definitions": "A defect counts as named while its guests stay near their sites and no other atom leaves its own by most of a bond. Other defects of the same atoms, such as swaps, weren't searched in full. Charge transition levels are thermodynamic, between the lowest shapes and spins found at each charge, and include the weakly screened energy of charging a sheet in vacuum. Of the band gaps, only the screened hybrid's and G₀W₀'s have that energy too, so a level just beyond another method's edge (a negative depth) can be inside a free sheet's gap. The screened hybrid's depths can be a few tenths of an eV too large, as its gap is mostly wider than G₀W₀'s and lacks spin–orbit coupling. A substrate or a dielectric would narrow the gap, and make donors and acceptors shallower. A carrier spreads over the cell if its mean weight on the outer half of the atoms is over 60% of that on all. A charge that is only such a carrier isn't counted, and a method that doesn't hold a charge has no value for its levels. A defect that is positive at mid-gap acts as a donor, and one that is negative as an acceptor, while a neutral one may still be a deep trap. There two charges are given where a level lies within 0.1 eV, and a neutral defect's spread carrier counts as given up. The screening length is 2π times the in-plane polarisability. One-electron levels are Kohn–Sham eigenvalues above that method's valence band, aligned by the far atoms with no charge correction. They're among the ten bands on either side of the last filled one, less those that spread over the cell. Without spin or spin–orbit coupling each holds two electrons. HSE06's solid reservoirs have r²SCAN+rVV10's cells, which are scaled to its own minimum unless they hold layers, chains or molecules. In a limit that is rich in one of the host's elements, the monolayer sets the other's, and no further compound is considered. A method in which the monolayer is unstable against its elements has no such limits. Heights count from the bent sheet, and nearest atoms are in Å from the defect's middle, with z along the normal. Moments are Hirshfeld's. A small v is a vacancy.", "notes": ["At the charge +2, r²SCAN+rVV10 didn't hold a further hole at the defect.", "At the charge +1, r²SCAN+rVV10 didn't hold a further hole at the defect.", "At the charge -1, HSE06 didn't hold a further electron at the defect.", "At the charge -2, r²SCAN+rVV10 didn't hold a further electron at the defect."], "host_values": {"lattice_constants_Å": {"HSE06": [3.566], "r²SCAN+rVV10": [3.562], "rev-vdW-DF2": [3.593]}, "bonds_in_HSE06_Å": {"As–As": [2.47]}, "band_gap_eV": {"HSE06": 2.27, "screened hybrid": 3.08, "r²SCAN+rVV10": 1.92, "rev-vdW-DF2": 1.56, "r²SCAN+rVV10 with spin–orbit coupling": 1.8, "G₀W₀ from r²SCAN, on HSE06's structure": 3.05}, "valence_band_from_the_vacuum_eV": {"HSE06": -5.86, "screened hybrid": -6.29, "r²SCAN+rVV10": -5.67, "rev-vdW-DF2": -5.49, "r²SCAN+rVV10 with spin–orbit coupling": -5.54}, "static_screening_length_in_r²SCAN+rVV10_Å": 25.6}, "formation_energy_when_neutral_eV": {"from black P and solid As (R-3m)": {"HSE06": 0.13, "r²SCAN+rVV10": 0.11, "rev-vdW-DF2": 0.08}, "with As from the monolayer itself": {"HSE06": 0.1, "r²SCAN+rVV10": 0.2, "rev-vdW-DF2": 0.2}}, "charge_with_the_Fermi_level_at_mid_gap": {"HSE06": "0", "screened hybrid": "0", "r²SCAN+rVV10": "0", "rev-vdW-DF2": "0"}, "charges_stable_within_the_gap": {"HSE06": [0], "screened hybrid": [0]}, "charge_transition_levels": [], "agreement_of_the_methods": "HSE06, r²SCAN+rVV10 and rev-vdW-DF2 all put the formation energy from the elements within 0.15 eV of zero. HSE06, screened hybrid, r²SCAN+rVV10 and rev-vdW-DF2 agree on its charge at mid-gap.", "states": [{"charge": 0, "method": "HSE06", "net_spin_μB": 0, "structure": "One P lies 0.11 Å inwards from a site of As, with 3 As at 2.37 Å.", "Bader_charges_e": ["P -0.24"], "one_electron_levels_in_the_gap_eV": {"HSE06": [], "r²SCAN+rVV10 with spin–orbit coupling": []}, "nearest_atoms": ["P 0.00 0.00 0.55", "As -1.74 -1.00 -0.71", "As 1.74 -1.00 -0.71", "As 0.00 2.01 -0.71", "As -1.77 3.06 0.66", "As 1.76 -3.06 0.66", "As 3.54 0.00 0.67", "As 1.77 3.06 0.66", "As -3.54 0.00 0.67", "As -1.76 -3.07 0.66"]}], "lowest_neutral_shapes_of_the_search": [{"method": "r²SCAN+rVV10, roughly, in the small cell", "above_the_lowest_eV": 0.0, "net_spin_μB": 0, "structure": "One P lies 0.11 Å inwards from a site of As, with 3 As at 2.38 Å."}, {"method": "r²SCAN+rVV10, roughly, in the small cell", "above_the_lowest_eV": 1.12, "net_spin_μB": 0, "structure": "One As lies 0.38 Å beyond the sheet's outer plane of atoms, in a hollow, with 1 P at 2.32 Å and 2 As at 2.53 Å. One P lies 1.55 Å inwards and 0.38 Å sideways from a site of As, with 3 As at 2.32 and 2.40 (×2) Å. A site of As is empty, and around it As–As is 3.94 Å, against 3.56 Å in the perfect sheet. Those two sites are 2.47 Å apart. The sheet bends by 0.2 Å across the cell."}, {"method": "r²SCAN+rVV10, roughly, in the small cell", "above_the_lowest_eV": 1.43, "net_spin_μB": 0, "structure": "One P lies 1.97 Å inwards from a site of As, with 3 As at 2.35 (×2) and 2.37 Å. The sheet bends by 0.3 Å across the cell."}, {"method": "r²SCAN+rVV10, roughly, in the small cell", "above_the_lowest_eV": 1.93, "net_spin_μB": 0, "structure": "One P lies 0.21 Å sideways from a site of As, with 2 As at 2.18 and 2.35 Å. From it, that site's other neighbours are 1 As at 3.21 Å. Of the host's atoms, these have drawn together: As–As from 3.56 to 2.51 Å and As–As from 3.56 to 2.52 Å. Of the host's atoms, these have drawn apart: As–As from 2.47 to 3.27 Å and As–As from 2.47 to 3.62 Å."}], "run_times": ["r²SCAN+rVV10 single point in our DFT code (32 atoms): 14 s on 4 vCPUs (AMD EPYC).", "r²SCAN+rVV10 rough relaxations of the search, up to eight in turn, in our DFT code, 14 runs (32 atoms): 21 to 1,035 s each on 4 vCPUs (AMD EPYC, Intel Xeon).", "relaxations with a learned potential, and not DFT (32 atoms): 6 s on one shared H100.", "relaxations with the learned potential PET-MAD, and not DFT (32 atoms): 63 s on 16 vCPUs (AMD EPYC).", "r²SCAN+rVV10 single point in our DFT code, 3 runs (72 atoms): 25 to 36 s each on 16 vCPUs (AMD EPYC, Intel Xeon).", "r²SCAN+rVV10 relaxation in our DFT code, 7 runs (72 atoms): 53 to 645 s each on 16 vCPUs (AMD EPYC, Intel Xeon).", "HSE06 single point in our DFT code (72 atoms): 18 s on one H200.", "HSE06 relaxation in our DFT code, 2 runs (72 atoms): 12 to 19 s each on one H100.", "HSE06 search for a lower electronic state in our DFT code (72 atoms): 30 s on one H100.", "r²SCAN+rVV10 search for a lower electronic state in our DFT code (72 atoms): 148 s on 16 vCPUs (Intel Xeon).", "screened hybrid single point in our DFT code (72 atoms): 23 s on one H200.", "screened hybrid single point with a search for a lower electronic state in our DFT code (72 atoms): 33 s on one H100.", "rev-vdW-DF2 single point in our DFT code (72 atoms): 17 s on 16 vCPUs (AMD EPYC).", "rev-vdW-DF2 relaxation with a search for a lower electronic state in our DFT code (72 atoms): 41 s on 16 vCPUs (AMD EPYC).", "r²SCAN+rVV10 spin–orbit single point in our DFT code (72 atoms): 10 s on one H200.", "r²SCAN+rVV10 spin–orbit single point with a search for a lower electronic state in our DFT code (72 atoms): 10 s on one H100."]}